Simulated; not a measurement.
{"formula": "TbCoH4", "space_group": "Cmcm", "property": "effective masses", "method": {"name": "r²SCAN without spin–orbit coupling or phonons, as the bare bands' conductivity masses, averaged over each edge's carriers at 300 K", "program": "Our DFT code and BoltzTraP2 26.3.1", "known_error": "Our tests don't cover masses that fail their checks, or that are from a gap under 0.1 eV."}, "notes": ["The remaining notes are on the crystal's structure and ground state.", "Tb is calculated as trivalent, with its 4f electrons held in the core, so their moment and levels are left out. Its PAW file is pslibrary's, regenerated with an added f projector that was set by agreement with VASP.", "r²SCAN can choose the wrong magnetic order, or give one to a crystal that really has none."], "caution": "Some of these results are doubtful; see the notes after them.", "values": {"electron_mass_mₑ": null, "hole_mass_mₑ": null}, "structure": {"cell": {"a": 3.594, "b": 11.6, "c": 4.752}, "sites": [["Tb", "4c", 0, 0.3666, 0.25], ["Co", "4c", 0, 0.0965, 0.25], ["H", "4a", 0, 0, 0], ["H", "4c", 0, 0.5917, 0.25], ["H", "8f", 0, 0.1934, 0.0012]], "relaxed_in": "r²SCAN", "starting_structure": "a calculated one from the Alexandria database"}, "ground_state": {"method": "r²SCAN", "program": "our DFT code", "energy_above_hull_meV_per_atom": 0, "magnetic_order_without_4f_moments": "antiferromagnetic"}, "notes_on_the_results": {"notes": ["Carrier masses, by BoltzTraP2 on our DFT code's bands in r²SCAN without spin–orbit coupling, whose gap is 0.06 eV. They are averaged over the carriers in all of a band edge's valleys at 300 K, with one relaxation time, and over magnetic domains. The figures in these notes are only a guide, and aren't given as values.", "Electrons: 0.91 mₑ along c, 1.03 along a and 2.21 along b, with a harmonic mean of 1.19. Their density-of-states mass, with all bands and valleys, is 1.16 mₑ. At the edge's own wavevector, the next band of its spin lies 0.39 eV higher. Among the states within 0.1 eV of the edge, that vertical distance falls to about 0.33 eV.", "Holes: 0.18 mₑ along c, 0.40 along a and 0.40 along b, with a harmonic mean of 0.28. Their density-of-states mass, with all bands and valleys, is 0.29 mₑ. At the edge's own wavevector, the next band of its spin lies 1.61 eV lower. Among the states within 0.1 eV of the edge, that vertical distance falls to about 1.49 eV.", "The magnetic cell is twice as large as the crystal's primitive cell. That folds the bands, so the next band can be the same one, brought from another wavevector.", "With a gap under 0.1 eV the masses are unsure, since a slight error in the levels could close it, or change a light mass greatly.", "The remaining notes are on the crystal's structure and ground state.", "Calculated moments can open a gap as narrow as this crystal's in one that is really a metal, as r²SCAN's do in TaSe₂, though a real gap may also be wider."]}, "run_times": {"this_property": ["Our DFT code, r²SCAN single point with band energies, 5 runs (24 atoms, 504 k-points, spin-polarised): from 24 s (bands at 241 k-points) to 60 s (bands at 284 k-points) on 16 vCPUs, summing to 3.6 min.", "BoltzTraP2, band interpolation and Boltzmann transport (24 atoms, 10 bands, 577 irreducible k-points): 11 s on 4 vCPUs (AMD EPYC).", "Together these used 58 vCPU-minutes."]}}